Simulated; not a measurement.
{"formula": "Hf2Cr3Si", "space_group": "P6_3/mmc", "property": "orbital make-up of the electronic states", "method": {"name": "r²SCAN, with Löwdin's projections of the states", "program": "our DFT code", "known_error": "In our tests on 61 crystals, our DFT code and VASP agreed within 0.05 eV on a centre and 1 point on a share nine times in ten, but another choice of orbitals often changes a share by 10 to 60% of itself, and typically moves a centre by 0.1 eV, or by 0.3 for an early metal's d and 0.7 for a metal's p."}, "notes": ["Our DFT code projects the states on free atoms' orbitals, made orthogonal by Löwdin's method, and our own script averages over energy, so counts and shares are approximate.", "A shell's centre is the mean energy of the middle 80% of its filled states, over all its element's atoms, and its marks are the means around their 10% and 90% points. Its count includes its share of the bonds, so a formally empty shell has one too.", "Energies are from the Fermi level, and states are counted down to −17 eV. A shell may have gaps between its marks, so its centre is a mean and needn't be a level. Weight in a distant band can pull a mark far out, and the centre too.", "Densities of states are of both spins, and are converged to about 5%, except beside narrow peaks and in dips. Those at the Fermi level are averaged over about 0.1 eV, so beside a steep edge they take in its tail.", "The rest of the states lies in shells that aren't named, such as most elements' outer s, or in no orbital, as between the atoms. Most metals' empty p shells aren't projected on, so their neighbours' counts and shares take in part of that weight.", "These states are calculated without spin–orbit coupling, which would split Hf 5d.", "The remaining notes are on the crystal's structure and ground state.", "r²SCAN puts the magnetic metals Cr, Fe and Co too low in energy beside many of their compounds, so one that has been made can seem unstable, most of all where that element is among its competing phases.", "r²SCAN can give a metal moments that are too large, or that the real one lacks, and can choose the wrong order."], "caution": "The crystal's structure or ground state is in some doubt; see the notes after the results.", "values": {"filled_shells": {"Hf 5d": {"electrons_per_atom": 3.1, "centre_eV": -1.95, "lower_mark_eV": -4.8, "upper_mark_eV": -0.4}, "Cr 3d": {"electrons_per_atom": 5.1, "centre_eV": -1.79, "lower_mark_eV": -3.6, "upper_mark_eV": -0.5}, "Si 3p": {"electrons_per_atom": 3.0, "centre_eV": -3.58, "lower_mark_eV": -5.5, "upper_mark_eV": -1.1}}, "states_at_the_fermi_level_per_eV_per_atom": 0.81, "mean_states_per_eV_per_atom_in_ranges_from_the_fermi_level": {"−1.5 to 0 eV": 1.17, "−0.3 to 0 eV": 0.86, "0 to 0.3 eV": 0.64, "0 to 1.5 eV": 0.87}, "shares_at_the_fermi_level_percent": {"Cr 3d": 53, "Hf 5d": 34, "Si 3p": 2, "the rest": 10}, "states_at_the_fermi_level_per_eV_per_atom_of_its_element": {"Hf 5d": 0.84, "Cr 3d": 0.87, "Si 3p": 0.098}}, "structure": {"cell": {"a": 5.03, "c": 8.219}, "sites": [["Hf", "4f", "1/3", "2/3", 0.0646], ["Cr", "6h", 0.8265, 0.653, 0.25], ["Si", "2a", 0, 0, 0]], "relaxed_in": "r²SCAN", "starting_structure": "a calculated one from the Materials Project"}, "ground_state": {"method": "r²SCAN", "program": "our DFT code", "energy_above_hull_meV_per_atom": 171, "magnetic_order": "antiferromagnetic"}, "notes_on_the_results": {"notes": ["Within 1.5 eV of the Fermi level the density of states, per eV and atom and averaged over about 0.1 eV, is highest (1.60) at −1.40 eV. It stays above half of that from −2.33 to −0.08 eV, which reaches beyond those 1.5 eV. Within 1.5 eV of the Fermi level it is lowest (0.43) at +0.25 eV.", "The remaining notes are on the crystal's structure and ground state.", "In its magnetic order, a distortion shifts atoms by up to 0.02 Å, which is averaged out in the structure that is given."]}, "run_times": {"this_property": ["Our DFT code, r²SCAN single point with density of states (12 atoms, 320 k-points, 1,800-point k-mesh for the density of states, spin-polarised): 5.0 min on 16 vCPUs (Intel Xeon)."]}}